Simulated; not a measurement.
{"formula": "C8H6CdClN3O3S", "space_group": "P2_1", "property": "Seebeck coefficient against doping and temperature", "of": {"carriers": "holes"}, "method": {"name": "Boltzmann equation at a constant relaxation time, on r²SCAN's bands with spin–orbit coupling and without rVV10", "program": "The DFT code and BoltzTraP2 26.3.1", "known_error": "In our only tests with gaps over 1 eV in r²SCAN, on three oxides and TiCoSb, whose gaps reach 2.2 eV, it fell short of all 14 measured coefficients, typically by a third. Our checks add no k-points between the lines that a note describes, so a value can occasionally be off by several times what they show, above all where many bands cross near an edge, as in a supercell."}, "notes": ["Each mass is that of one parabolic band with as many holes and the same conductivity or Seebeck coefficient.", "While one sign of carrier conducts, the coefficient depends on how the relaxation time changes with energy, and not on its length. The second set of values has scattering in proportion to the density of states, which in doped crystals missed measurements by more, nearly always falling short, and sometimes had the wrong sign.", "The highest power factor is sought among the dopings of 10¹⁷ to 10²¹ per cm³ that give the coefficient the carriers' own sign, and leave the Fermi level within 0.5 eV of the gap.", "Doping only moves the Fermi level in the static crystal's bands, which is crude at 10²¹ per cm³. Phonon drag and polarons are left out, and whether the crystal can be so doped or so heated isn't calculated.", "The remaining notes are on the crystal's structure and ground state.", "The gap in r²SCAN+rVV10 is typically 20 to 30% too narrow, by our tests."], "caution": "Some of these results are doubtful; see the notes after them.", "structure": {"cell": {"a": 6.55, "b": 7.757, "c": 10.353, "beta": 99.32}, "sites": [["Cd", "2a", 0.0141, 0.0004, 0.4935], ["C", "2a", 0.0299, 0.7918, 0.9763], ["C", "2a", 0.0219, 0.247, 0.903], ["C", "2a", 0.12, 0.2872, 0.1352], ["C", "2a", 0.2216, 0.1964, 0.8919], ["C", "2a", 0.3192, 0.2371, 0.1228], ["C", "2a", 0.3714, 0.1898, 0.0029], ["C", "2a", 0.3964, 0.6041, 0.7204], ["C", "2a", 0.4344, 0.8801, 0.7006], ["O", "2a", 0.1212, 0.6124, 0.3226], ["O", "2a", 0.1305, 0.926, 0.3008], ["O", "2a", 0.3654, 0.7471, 0.1996], ["N", "2a", 0.2447, 0.6598, 0.6324], ["N", "2a", 0.2676, 0.834, 0.6203], ["N", "2a", 0.4815, 0.2391, 0.2333], ["H", "2a", 0.0849, 0.3222, 0.2303], ["H", "2a", 0.1864, 0.8317, 0.97], ["H", "2a", 0.2605, 0.1658, 0.7968], ["H", "2a", 0.4281, 0.4719, 0.7501], ["H", "2a", 0.4983, 1.0087, 0.7141], ["H", "2a", 0.4717, 0.6528, 0.0049], ["S", "2a", 0.1647, 0.7585, 0.2416], ["Cl", "2a", 0.2594, 0.2591, 0.5162]], "relaxed_in": "r²SCAN+rVV10", "starting_structure": "a measured one from the Crystallography Open Database"}, "values": {"net_doping_per_cm3": [1e+18, 1e+19, 1e+20, 1e+21], "seebeck_coefficient_microvolt_per_K": {"300 K": [672, 474, 276, 80], "600 K": [724, 526, 327, 127], "900 K": [760, 562, 363, 165]}, "seebeck_coefficient_with_scattering_by_density_of_states_microvolt_per_K": {"300 K": [647, 449, 255, 78], "600 K": [708, 509, 311, 109], "900 K": [740, 542, 343, 141]}, "seebeck_coefficient_by_axis_microvolt_per_K": {"best conducting": {"300 K": [680, 481, 283, 82], "600 K": [721, 522, 323, 118], "900 K": [750, 551, 352, 150]}, "second": {"300 K": [629, 431, 232, 51], "600 K": [732, 534, 338, 169], "900 K": [799, 601, 404, 218]}, "third": {"300 K": [636, 438, 242, 96], "600 K": [783, 585, 390, 223], "900 K": [846, 647, 450, 260]}}, "conductivity_over_relaxation_time_1e18_per_ohm_m_s": {"300 K": [0.0061, 0.061, 0.6, 4.6], "600 K": [0.0039, 0.039, 0.38, 3.0], "900 K": [0.0025, 0.025, 0.24, 2.0]}, "conductivity_over_relaxation_time_by_axis_1e18_per_ohm_m_s": {"best conducting": {"300 K": [0.016, 0.15, 1.5, 12], "600 K": [0.01, 0.1, 0.98, 7.8], "900 K": [0.0062, 0.062, 0.6, 5.0]}, "second": {"300 K": [0.0024, 0.023, 0.22, 1.0], "600 K": [0.0012, 0.012, 0.12, 0.93], "900 K": [0.00089, 0.0089, 0.087, 0.78]}, "third": {"300 K": [0.00056, 0.0056, 0.051, 0.27], "600 K": [0.00038, 0.0038, 0.037, 0.34], "900 K": [0.00034, 0.0034, 0.034, 0.33]}}, "fermi_level_below_the_valence_band_top_eV": {"300 K": [-0.15, -0.09, -0.03, 0.06], "600 K": [-0.35, -0.23, -0.11, 0.03], "900 K": [-0.58, -0.4, -0.22, -0.03]}, "conductivity_mass_in_electron_masses": {"300 K": [4.6, 4.6, 4.7, 6.1], "600 K": [7.3, 7.3, 7.5, 9.3], "900 K": [11, 11, 12, 14]}, "seebeck_mass_in_electron_masses": {"300 K": [4.0, 4.0, 3.9, 2.8], "600 K": [3.0, 3.0, 2.9, 2.4], "900 K": [2.6, 2.6, 2.6, 2.3]}, "highest_power_factor_over_relaxation_time_1e10_W_per_m_K2_s": {"300 K": 5.6, "600 K": 6.0, "900 K": 5.8}, "doping_at_that_power_factor_per_cm3": {"300 K": 3e+20, "600 K": 4e+20, "900 K": 7e+20}, "seebeck_coefficient_at_that_power_factor_microvolt_per_K": {"300 K": 184, "600 K": 197, "900 K": 198}, "gap_of_these_bands_eV": 4.32}, "ground_state": {"method": "r²SCAN+rVV10", "program": "dft", "energy_above_hull_meV_per_atom": 251, "magnetic_order": "none"}, "notes_on_the_results": {"notes": ["The bands have a gap of 4.32 eV, against a gap of 4.33 eV without spin–orbit coupling.", "Within 0.3 eV of their top, the valence bands have maxima at Γ (one valley), at a point near k = (0.18, 0, 0.31) (2 valleys, 0.14 eV lower), at the zone-boundary point k = (0, 0, 0.5) (one valley, 0.22 eV lower), at the zone-boundary point k = (0, 0.5, 0.5) (one valley, 0.27 eV lower) and further off at other points. Here k is in the reciprocal axes of the conventional cell. Valleys with a barrier of under 15 meV between them count as one. Where two bands cross, the interpolation can make the crossing look like a valley.", "The sums count the calculated bands' states within 1.2 eV of the band edges, with BoltzTraP2's limit on the Fermi function's argument (fd._FD_XMAX) set to 60. For the second set, our script finds the mean squared velocity at each energy in bins of 0.005 meV, on up to eight randomly shifted k-meshes.", "BoltzTraP2 interpolated the bands from 148 k-points that symmetry leaves distinct, and misses further points near the edges by about 1 meV. The crystal's lattice planes lie up to 10.2 Å apart, so each k-point near a band edge was put on a line of 12 across the zone, at right angles to those planes. As a check, the sums were repeated with lines of half as many, and with a Fourier series that is smoother from one line to the next, each time with other random shifts. That changes the given tables of Seebeck coefficients and conductivities by 3% or less, with a coefficient's size taken as at least 86 μV/K and at most 500.", "The values without an axis are for grains of all orientations side by side. In so low a symmetry the axes are the conductivity's principal ones, which are found anew at each doping and temperature. It can conduct under 5% as well along the third as it does at best, so the coefficient there is of little use."]}, "run_times": {"this_property": ["r²SCAN single point, 2 runs (46 atoms): 13 s (24 k-points) and 26 s (90 k-points) on 16 vCPUs (AMD EPYC).", "r²SCAN single point with band energies, 2 runs (46 atoms, 24 k-points): 31 s (bands at 55 k-points) and 36 s (bands at 31 k-points) on 16 vCPUs (AMD EPYC).", "r²SCAN+SOC single point with band energies, 2 runs (46 atoms, 24 k-points): 87 s (bands at 37 k-points) and 1.7 min (bands at 32 k-points) on 16 vCPUs (Intel Xeon).", "r²SCAN+SOC single point with band energies (46 atoms, 24 k-points, bands at 117 k-points): 3.1 min on 16 vCPUs (Intel Xeon).", "BoltzTraP2, band interpolation and Boltzmann transport, 3 runs (46 atoms, 44 bands): from 15 s (76 irreducible k-points) to 39 s (148 irreducible k-points) on 4 vCPUs (AMD EPYC), summing to 81 s.", "BoltzTraP2, band interpolation and search for valleys (46 atoms, 44 bands, 37 irreducible k-points): 3 s on 4 vCPUs (AMD EPYC).", "Together these used 2.2 vCPU-hours."]}}